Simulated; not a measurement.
{"formula": "W3P", "space_group": "I-42m", "property": "surface energy and work function", "of": {"face": "(1 0 1)", "termination": "half a plane of P, with W at 0.12 Å beneath it as cut"}, "method": {"name": "r²SCAN on a slab", "program": "dft", "known_error": "In our r²SCAN tests, work functions were 0.2 eV too low on average and up to 0.7 (37 faces of 16 crystals), and five elements' mean surface energies within 21% of measurement; compounds' are untested."}, "notes": ["The surface stress is rough: in our test on one face of a metal, it went from 0.8 to 1.9 N/m with the mesh and the thickness.", "The cut leaves half of one plane on each side, and a face that ends in a whole plane can have very different values.", "The cut breaks 39.1 W–W (2.79 to 3.19 Å) and 26.0 W–P (2.43 to 2.51 Å) bonds per nm², for the two new faces together.", "The slab is bare and stoichiometric. A learned potential (PET-OMat) chose its cut and starting positions, from which r²SCAN relaxed it. A reconstruction may have been missed, and no other thickness was tried.", "The values leave out spin–orbit coupling."], "values": {"surface_energy_J_per_m2": 2.49, "work_function_eV": 4.51, "tensile_surface_stress_averaged_over_directions_N_per_m": 2.9, "outer_atoms_move_out_from_slab_middle_A": {"P": {"least": -0.22, "greatest": 0.03}}}, "structure": {"cell": {"a": 9.824, "c": 4.822}, "sites": [["W", "8f", 0.3542, 0, 0], ["W", "8i", 0.0938, 0.0938, 0.2336], ["W", "8i", 0.1997, 0.1997, 0.7285], ["P", "8g", 0.2921, 0, 0.5]], "relaxed_in": "r²SCAN", "starting_structure": "a calculated one from the Materials Project", "slab": {"atoms": 96, "thickness_A": 13.0, "surface_cell": {"a": 9.82, "b": 10.94, "gamma": 90.0}}}, "ground_state": {"method": "r²SCAN", "program": "dft", "energy_above_hull_meV_per_atom": 104, "magnetic_order": "none"}, "notes_on_the_results": {"notes": ["Another cut of this face gives 2.54 J/m², as the mean of its two sides.", "The remaining notes are on the crystal's structure and ground state.", "The crystal's relaxation began in space group I-4 with 16 atoms in the primitive cell, and ended within 0.03 Å of the higher symmetry of space group I-42m."]}, "run_times": {"this_property": ["The learned potential PET-OMat, first guess at the structure, which DFT may not use (16 atoms): 10 s on 4 vCPUs (AMD EPYC).", "The learned potential PET-OMat, screening and relaxations of candidate slabs, 3 runs (at most 112 atoms): from 2.6 min (1 face) to 6.1 min (13 faces) on 16 vCPUs (AMD EPYC), summing to 12 min.", "r²SCAN relaxation in a fixed cell (32 atoms, 64 k-points, cell with vacuum, 5 steps): 1.7 min on 16 vCPUs (Intel Xeon).", "r²SCAN single point, 2 runs: 87 s (16 atoms, 1,440 k-points) and 98 s (32 atoms, 144 k-points, cell with vacuum) on 16 vCPUs.", "r²SCAN relaxation in a fixed cell, 3 runs (cell with vacuum): from 81 s (48 atoms, 32 k-points, 6 steps) to 9.3 min (96 atoms, 16 k-points, 13 steps) on 16 vCPUs (AMD EPYC), summing to 12 min.", "r²SCAN single point, 6 runs: from 71 s (16 atoms, 1,008 k-points) to 4.1 min (96 atoms, 30 k-points, cell with vacuum) on 16 vCPUs (AMD EPYC), summing to 13 min.", "Together these used 11 vCPU-hours.", "These runs were for 4 cuts of its faces together."]}}